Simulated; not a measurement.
{"formula": "C12H12BBrCdN8", "space_group": "P4/n", "property": "Bader charges", "method": {"name": "r²SCAN+rVV10, with Bader's analysis of the density", "program": "our DFT code", "known_error": "In our tests on over 100 crystals, our DFT code's and VASP's mean charges of an element differed by 0.01 e in the median, and by about 0.3 e at most, in perchlorates, where our DFT code's match a calculation with all the electrons."}, "notes": ["Sites are numbered by element in the order of the structure's list, and are given only where an element's atoms differ by 0.05 e or more.", "A Bader charge is not an oxidation state: in a salt it's usually smaller, and in an alloy it also counts how the atoms share the space.", "Our own script averages the atoms' charges, and gives any maximum of the density on a bond between two like atoms of a non-metal or metalloid to those atoms.", "The remaining notes are on the crystal's structure and ground state.", "The gap in r²SCAN+rVV10 is typically 20 to 30% too narrow, by our tests."], "caution": "The crystal's structure or ground state is in some doubt; see the notes after the results.", "values": {"mean_charges_e": {"Cd": 1.26, "B": 2.32, "C": 0.61, "N": -1.44, "H": 0.11, "Br": -0.72}, "charges_of_unlike_sites_e": {"C1": 0.41, "C2": 1.07, "C3": 0.34, "N1": -1.32, "N2": -1.56}, "mean_basin_volumes_Å3": {"Cd": 15.8, "B": 1.4, "C": 9.9, "N": 13.0, "H": 6.1, "Br": 44.5}}, "structure": {"origin_choice": 2, "cell": {"a": 11.219, "c": 5.869}, "sites": [["Cd", "2c", 0.25, 0.25, 0.3049], ["B", "2a", 0.25, 0.75, 0], ["C", "8g", 0.0143, 0.6436, 0.6068], ["C", "8g", 0.0312, 0.7824, 0.8582], ["C", "8g", 0.1283, 0.6389, 0.6879], ["N", "8g", 0.0455, 0.266, 0.2853], ["N", "8g", 0.1389, 0.7277, 0.8496], ["H", "8g", 0.0106, 0.8551, 0.9715], ["H", "8g", 0.0283, 0.4084, 0.5243], ["H", "8g", 0.0818, 0.7978, 0.3552], ["Br", "2c", 0.25, 0.25, 0.7854]], "relaxed_in": "r²SCAN+rVV10", "starting_structure": "a measured one from the Crystallography Open Database"}, "ground_state": {"method": "r²SCAN+rVV10", "program": "our DFT code", "energy_above_hull_meV_per_atom": 166, "magnetic_order": "none"}, "notes_on_the_results": {"notes": ["The basins leave out 3% of the cell, where the density is under 0.001 electrons per bohr³.", "The remaining notes are on the crystal's structure and ground state.", "Its volume ends 9% smaller and its cell's c ends 12% shorter than in the measured structure from which it began.", "The crystal's strongest bonds, judged by their lengths, formed layers before its relaxation, and now form a three-dimensional network."]}, "run_times": {"this_property": ["Our DFT code, r²SCAN+rVV10 single point with Bader charges (70 atoms, 72 k-points): 53 s on 16 vCPUs (AMD EPYC)."]}}